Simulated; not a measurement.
{"formula": "Ba3NiC4", "space_group": "C2/m", "property": "optical response and colour of a metal", "method": {"name": "r²SCAN", "program": "dft", "known_error": "In our tests on 21 metals, its reflectance near 633 nm missed the measured one by 4 percentage points in the median, but by 19 to 28 in copper, TiN and AuAl₂, and in an earlier test by 38 in VN."}, "notes": ["The spectrum is that of independent particles, without local fields or spin–orbit coupling. The free electrons' damping isn't calculated, but taken as 0.1 eV. The transitions between bands are smeared by 0.1 eV, and their lifetimes, which would smooth peaks and dips, are left out.", "A reflectance is a flat surface's at normal incidence, and the colour is that of its mirror reflection in daylight. They and ε are means over polarisations. The film is free-standing and has that mean ε, and the sunlight is AM1.5G. The sphere is far smaller than the wavelength, and a value for a range is a mean over photon energy. The dip is the lowest clear local minimum from 390 to 750 nm, and its place is only rough.", "The lowest plasmon is taken as the first energy at which ε₁ rises through zero with an ε₂ under 2, or under 5 if that zero is sharp. The strongest peak of energy loss can lie far higher. Over 8 eV ε₁ often grazes zero, so the plasmon can be many eV wide, and another zero could have counted. Its energy hasn't been tested against measurement."], "values": {"unscreened_plasma_energy_of_free_electrons_eV": 2.72, "least_unscreened_plasma_energy_over_polarisations_eV": 2.11, "polarisation_of_plasmon_and_onset": "in the direction in which the crystal conducts best", "lowest_plasmon_eV": 10.09, "interband_onset_eV": null, "reflectance_percent": {"450 nm": 24, "550 nm": 34, "633 nm": 30, "650 nm": 32}, "permittivity_at_633_nm": {"ε1": 1.7, "ε2": 7.1}, "dip_in_reflectance": {"wavelength_nm": 620, "reflectance_percent": 30}, "interband_ε2": {"0.5 eV": 14, "0.75 eV": 7.9, "1 eV": 8.7, "1.25 eV": 10, "1.5 eV": 9.1, "2 eV": 7.0, "3 eV": 4.3, "5 eV": 3.9}, "colour_CIELAB": {"L*": 64, "a*": -9, "b*": 10, "C*": 13}, "sunlight_absorbed_by_an_opaque_piece_percent": 63, "daylight_through_a_10_nm_film_percent": 50, "width_of_hyperbolic_range_eV": 0.0, "absorption_of_a_small_sphere_in_water_um2_per_um3": {"400 to 700 nm": 25, "700 to 1350 nm": 13}, "mean_interband_ε2_from_800_to_2500_nm": 9.5}, "structure": {"cell": {"a": 16.906, "b": 4.091, "c": 4.941, "beta": 99.44}, "sites": [["Ba", "2a", 0, 0, 0], ["Ba", "4i", 0.1722, 0, 0.717], ["Ni", "2d", 0, 0.5, 0.5], ["C", "4i", 0.3475, 0, 0.7716], ["C", "4i", 0.4097, 0, 0.6498]], "relaxed_in": "r²SCAN", "starting_structure": "a calculated one from the Alexandria database"}, "ground_state": {"method": "r²SCAN", "program": "dft", "energy_above_hull_meV_per_atom": 19, "magnetic_order": "none"}, "notes_on_the_results": {"notes": ["The free electrons' plasma energy is 2.72 eV (3.2 at 29° from c, 2.7 along b and 2.1 at 38° from a). The plasmon is given for light polarised in the direction in which the crystal conducts best. That polarisation's ε₁ first rises through zero at 0.84 eV, but with an ε₂ of 9.1 that is too damped to count as a plasmon. The lowest zero that is sharp, or has little loss, is the plasmon at 10.09 eV.", "Up to 8 eV, the mean ε₂ of the transitions between bands has local peaks of 10 at 1.3 eV and 4.0 at 5.5 eV. For light polarised in the direction in which the crystal conducts best, the ε₂ of the transitions between bands is already over 1 at 0.3 eV, the lowest energy that is looked at, so no onset is given. A clear window, in which it stays under 1 just above the plasmon, is looked for only where the plasmon lies under 5 eV.", "At 633 nm, by axis, ε is 0.01 + 9.1i nearly perpendicular to the bc plane, 1.8 + 3.7i along b and 3.2 + 8.5i at 3° from c. Depending on the polarisation, the reflectance runs from 20 to 42%, a contrast of 23 points by the unrounded values.", "Between 0.5 and 5 eV, a small sphere of it in water absorbs with its most prominent peak at 3.24 eV, where its cross-section for each volume is 38 μm² per μm³ and ε is −1.1 + 4.5i for the polarisation that absorbs most. The sphere's plasmon needs ε₁ near −3.5 and a small ε₂.", "From 2.14 eV to 3.66 eV, ε₁ is negative for one polarisation and positive for another, and that is the widest of several such stretches. But to count as hyperbolic it has to be larger in size than ε₂ in both, and no such range is 0.05 eV wide. Within that stretch it comes nearest at 2.61 eV, where ε is −3.2 + 5.3i at 25° from a and 1.9 + 3.1i at 34° from c."]}, "run_times": {"this_property": ["r²SCAN single point with independent-particle optics (8 atoms, 405 k-points, 102 bands, k·p interpolation between the k-points): 74 s on 4 vCPUs (AMD EPYC)."]}}